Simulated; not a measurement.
{"formula": "GdY2Mg3HgAl2", "space_group": "Amm2", "property": "electric field gradients and quadrupole couplings", "method": {"name": "r²SCAN", "program": "dft", "known_error": "These runs use the DFT code's usual PAW data, as the ground state did."}, "notes": ["The gradients are for atoms at rest. Vzz is the tensor's principal value of largest size. A coupling is the size of eQVzz/h, for the isotope's tabulated quadrupole moment Q (Stone, IAEA, INDC(NDS)-0833, 2021). A site's number counts its element's sites in the structure's order.", "Spin–orbit coupling is left out, which can move the gradients at and beside Gd and Hg. In our tests it moved some heavy elements' by next to nothing, and Bi's in Bi₂Se₃ by over half.", "The gradient at Gd is less sure than the known error says: in our tests on three metals, Gd's was 0.4 to 1.6 times the measured one.", "We haven't compared a gradient at Hg with measurement, so the known error doesn't cover it.", "The gradients are those of the magnetic state, whose order, uneven filling of the orbitals or slight distortion can give a site a gradient or an asymmetry that the structure's symmetry forbids. Where it makes a site's atoms differ, the largest is given. An NQR line leaves out the hyperfine field of that order, which would split it.", "The remaining notes are on the crystal's structure and ground state.", "r²SCAN can choose the wrong magnetic order in a metal."], "caution": "Some of these results are doubtful; see the notes after them.", "values": {"sites": {"Gd": {"Vzz_1e21_V_per_m2": -10.1, "asymmetry": 0.84, "isotope": "155Gd", "quadrupole_coupling_size_MHz": 310, "highest_NQR_line_MHz": 172}, "Y": {"Vzz_1e21_V_per_m2": -5.25, "asymmetry": 0.76}, "Mg1": {"Vzz_1e21_V_per_m2": -0.05, "asymmetry": 0.55, "isotope": "25Mg", "quadrupole_coupling_size_MHz": 0.219, "highest_NQR_line_MHz": 0.062}, "Mg2": {"Vzz_1e21_V_per_m2": 0.04}, "Hg": {"Vzz_1e21_V_per_m2": -9.17, "asymmetry": 0.03, "Vzz_axis": "along a", "isotope": "201Hg", "quadrupole_coupling_size_MHz": 85.8, "highest_NQR_line_MHz": 42.9}, "Al": {"Vzz_1e21_V_per_m2": -1.36, "asymmetry": 0.08, "isotope": "27Al", "quadrupole_coupling_size_MHz": 4.83, "highest_NQR_line_MHz": 1.45}}}, "structure": {"cell": {"a": 4.542, "b": 12.851, "c": 7.388}, "sites": [["Gd", "2a", 0, 0, 0], ["Y", "4d", 0, 0.2117, 0.3648], ["Mg", "2b", 0.5, 0, 0.3331], ["Mg", "4e", 0.5, 0.1212, 0.6975], ["Hg", "2a", 0, 0, 0.5739], ["Al", "4e", 0.5, 0.1672, 0.0766]], "relaxed_in": "r²SCAN", "starting_structure": "a calculated one from the Open Quantum Materials Database"}, "ground_state": {"method": "r²SCAN", "program": "dft", "energy_above_hull_meV_per_atom": 0, "magnetic_order": "antiferromagnetic"}, "notes_on_the_results": {"notes": ["At Gd, Y, Mg1, Mg2 and Al, a coarser mesh of k-points may change the gradient by up to a quarter, or by 0.04 × 10²¹ V/m² where it is small.", "At Mg2 the asymmetry comes out as 0.31, and 25Mg's coupling and highest NQR line as 0.169 and 0.05 MHz. Only Vzz is given as a value, and it shows only that the gradient is near zero, since in a metal so small a one may be mostly the k-mesh's noise.", "Where the asymmetry is near 1, Vzz's sign and axis say little."]}, "run_times": {"this_property": ["r²SCAN single point with electric field gradients (18 atoms, 440 k-points, spin-polarised): 13 min on 16 vCPUs (Intel Xeon).", "r²SCAN single point with electric field gradients on a coarser k-mesh as a check (18 atoms, 210 k-points, spin-polarised): 4.3 min on 16 vCPUs (Intel Xeon).", "Together these used 4.6 vCPU-hours."]}}